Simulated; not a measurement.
{"formula": "Ni5SnS", "space_group": "P4/mmm", "property": "Bader charges", "method": {"name": "r²SCAN, with Bader's analysis of the density", "program": "our DFT code", "known_error": "In our tests on over 100 crystals, our DFT code's and VASP's mean charges of an element differed by 0.01 e in the median, and by about 0.3 e at most, in perchlorates, where our DFT code's match a calculation with all the electrons."}, "notes": ["Sites are numbered by element in the order of the structure's list, and are given only where an element's atoms differ by 0.05 e or more.", "A Bader charge is not an oxidation state: in a salt it's usually smaller, and in an alloy it also counts how the atoms share the space.", "Our own script averages the atoms' charges, and gives any maximum of the density on a bond between two like atoms of a non-metal or metalloid to those atoms.", "Electrons between the atoms, as in an electride, count as an atom's unless the density has a maximum there.", "The values leave out spin–orbit coupling."], "caution": "The crystal's structure or ground state is in some doubt; see the notes after the results.", "values": {"mean_charges_e": {"Ni": 0.04, "Sn": 0.53, "S": -0.74}, "charges_of_unlike_sites_e": {"Ni1": -0.18, "Ni2": 0.1}, "mean_basin_volumes_Å3": {"Ni": 11.4, "Sn": 15.1, "S": 13.5}}, "structure": {"cell": {"a": 3.681, "c": 6.309}, "sites": [["Ni", "1a", 0, 0, 0], ["Ni", "4i", 0, 0.5, 0.2974], ["Sn", "1c", 0.5, 0.5, 0], ["S", "1b", 0, 0, 0.5]], "relaxed_in": "r²SCAN", "starting_structure": "a calculated one from the Alexandria database"}, "ground_state": {"method": "r²SCAN", "program": "our DFT code", "energy_above_hull_meV_per_atom": 38, "magnetic_order": "ferromagnetic", "kind_of_order_is_decided_in_this_method": false}, "notes_on_the_results": {"notes": ["The remaining notes are on the crystal's structure and ground state.", "The magnetic order is undecided, since the lowest states are too close to rank with confidence. DFT often gives a metal weak moments that the real one lacks, so this one's may not be real."]}, "run_times": {"this_property": ["Our DFT code, r²SCAN single point with Bader charges (7 atoms, 1,024 k-points, spin-polarised): 79 s on 4 vCPUs (AMD EPYC)."]}}